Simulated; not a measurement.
{"formula": "Sc2MgRh", "space_group": "Fm-3m", "property": "plasma frequency and Fermi velocity", "method": {"name": "r²SCAN", "program": "The DFT code and BoltzTraP2 26.3.1", "known_error": "In our tests on 28 metals, its plasma frequencies missed the measured ones by 13% in the median and were mostly too high, most of all in the magnets Fe and FeSn, at 1.7 and 2.6 times the measured."}, "notes": ["BoltzTraP2 interpolated the bands from 104 irreducible k-points. The sums over the Fermi surface are at 300 K, without spin–orbit coupling. The plasma frequency is Drude's, unscreened. All electrons are taken to have one mean free path λ, which isn't calculated. Correlations that make electrons heavier are left out."], "caution": "The crystal's structure or ground state is in some doubt; see the notes after the results.", "values": {"plasma_frequency_eV": 4.13, "rms_fermi_velocity_1e5_m_per_s": 3.97, "resistivity_times_mean_free_path_1e-16_ohm_m2": 11.9}, "structure": {"cell": {"a": 6.715}, "sites": [["Sc", "8c", 0.25, 0.25, 0.25], ["Mg", "4a", 0, 0, 0], ["Rh", "4b", 0.5, 0.5, 0.5]], "relaxed_in": "r²SCAN", "starting_structure": "a calculated one from the Alexandria database"}, "ground_state": {"method": "r²SCAN", "program": "dft", "energy_above_hull_meV_per_atom": 85, "magnetic_order": "none"}, "notes_on_the_results": {"notes": ["On their own k-mesh, these sums have 0.78 states per eV and atom at the Fermi level.", "The remaining notes are on the crystal's structure and ground state.", "Another structure of this formula, one from Alexandria in space group P4/mmm, lies 75 meV per atom below the crystal."]}, "run_times": {"this_property": ["r²SCAN single point with band energies, 3 runs (4 atoms, 9×9×9 k-mesh): from 10 s (bands at 45 k-points) to 13 s (bands at 320 k-points) on 4 vCPUs (Intel Xeon), summing to 35 s.", "BoltzTraP2, band interpolation and Boltzmann transport, 2 runs (4 atoms, 3 bands): 3 s (45 irreducible k-points) and 3 s (104 irreducible k-points) on 4 vCPUs (AMD EPYC).", "Together these used 2.7 vCPU-minutes."]}}